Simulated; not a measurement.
{"material": "amorphous Sn₅₁Ga₄₉ oxide", "family": "amorphous oxide semiconductors", "design": {"base": "Sn", "second": "Ga", "second_percent": 49, "third": null, "third_percent": 0, "fourth": null, "fourth_percent": 0}, "nominal_atomic_percent": {"Ga": 17.79, "O": 63.7, "Sn": 18.51}, "method": "One cell of this glass, which learned potentials quenched from the melt and DFT then relaxed. One cell's values scatter about the glass's. Springs kept the hot anions from pairing. So fast a quench leaves more disorder than a real glass has, and the composition may really crystallise or unmix. VASP then calculated the cells in r²SCAN+rVV10 at one k-point, without spin. A cell counts as relaxed if no force is over 0.15 eV/Å. A learned potential proposes how the ions follow a strain or a field, and directions in which it slides are pinned. That can leave one cell's modulus a fifth too high. The moduli are Voigt's averages, an upper bound. Neighbours are counted within 1.32 times the cation's usual distance to its three nearest anions, and their means are over the cations. The mean bond length averages each kind of bond's median. The formation energy is from the elements' crystals and molecules, whose runs had their own cutoff and k-meshes, with no correction. The electrons' responses are plain r²SCAN's. The spectrum is of independent electrons on a finer mesh, with the empty bands raised by HSE06's shift. Tauc's line is fitted where α is 30,000 to 200,000 per cm, and no gap is given where it ends well below the cells' lowest transitions. The index is at 633 nm, from ε∞ in a finite field, with that spectrum's dispersion.", "check_against_measurements": {"summary": "Against measurements on dense films and bulk glasses of oxides and oxynitrides, this method's mean error, and its root-mean-square error in a change, were: density 1% low and 5% (45 cases); Young's modulus 18% low and 21% (29 cases); index 1% high and 3% (34 cases); dielectric constant κ 3% low and 37% (76 cases); Tauc gap 13% low and 23% (31 cases, and 1 with no value). Over amorphous materials of all sorts, they were 1% high and 2% for 50 bond lengths, and 1% high and 13% for 53 coordination numbers. No formation energy or thermal conductivity was compared.", "properties": {"density": {"bar": "met", "least_change_taken_as_resolved": "12%"}, "Young's modulus": {"bar": "missed, with an error in a change of 21% (23% among films), against a bar of 11% and 64% for predicting no change", "least_change_taken_as_resolved": "26%"}, "refractive index": {"bar": "missed, with an error in a change of 4.1% among films, against a bar of 3.5% and 19% for predicting no change", "least_change_taken_as_resolved": "7%"}, "dielectric constant κ": {"bar": "missed, with an error in a change of 37% (45% among films), against a bar of 15% and 90% for predicting no change", "least_change_taken_as_resolved": "57%"}, "mean bond length": {"bar": "missed, with an error in a change of 2.7% among films, against a bar of 2% and 22% for predicting no change", "least_change_taken_as_resolved": "4%"}, "mean coordination number": {"bar": "missed, with an error in a change of 13% (15% among films), against a bar of 10% and 69% for predicting no change", "least_change_taken_as_resolved": "17%"}}}, "atoms_in_the_cell": {"Ga": 18, "O": 63, "Sn": 18}, "density_g_per_cm3": 6.064, "youngs_modulus_gpa": 122.142, "mean_coordination": 5.361, "mean_bond_length_angstrom": 1.997, "formation_energy_ev_per_atom": -1.839, "bulk_modulus_gpa": 107.274, "shear_modulus_gpa": 46.611, "failures": [], "structure_from_the_learned_potential": {"cubic_cell_side_angstrom": 10.65, "positions_angstrom": {"Ga": [[9.616, 9.848, 4.329], [1.751, 0.003, 2.654], [1.231, 10.145, 7.038], [1.823, 4.732, 5.856], [6.73, 6.538, 9.061], [10.053, 2.238, 2.99], [4.434, 9.099, 10.066], [0.292, 4.847, 1.256], [7.755, 4.297, 6.799], [5.853, 6.99, 1.161], [0.863, 6.736, 9.11], [4.8, 7.893, 3.999], [6.934, 9.134, 2.705], [10.216, 2.657, 5.98], [0.508, 3.851, 8.782], [6.917, 2.033, 2.497], [1.36, 9.609, 10.471], [9.99, 6.693, 5.958]], "O": [[4.032, 3.542, 4.087], [8.444, 2.61, 6.735], [6.597, 2.766, 10.466], [8.171, 0.699, 9.635], [5.941, 2.466, 7.575], [8.881, 9.377, 2.569], [0.218, 8.179, 10.067], [0.043, 0.514, 3.156], [2.786, 1.302, 3.437], [7.56, 4.828, 8.501], [0.646, 3.042, 1.869], [3.209, 6.86, 3.713], [2.865, 8.368, 0.219], [9.975, 9.93, 7.93], [6.418, 10.588, 7.369], [10.498, 0.231, 0.157], [0.337, 1.385, 7.044], [6.079, 3.708, 2.17], [1.65, 3.256, 4.726], [5.165, 8.436, 2.208], [7.446, 7.307, 2.081], [6.504, 5.408, 0.081], [0.278, 6.75, 1.723], [2.881, 0.303, 6.517], [3.086, 3.023, 6.918], [4.322, 5.922, 1.269], [5.113, 5.879, 8.356], [4.093, 3.347, 9.43], [3.592, 2.752, 1.156], [0.36, 4.218, 6.982], [0.602, 9.607, 5.261], [9.037, 8.112, 5.173], [7.445, 7.747, 7.707], [10.287, 7.051, 7.738], [4.172, 8.977, 8.256], [5.835, 7.928, 10.194], [9.673, 3.259, 4.392], [6.754, 0.249, 1.877], [0.905, 6.307, 5.105], [8.46, 0.47, 4.898], [4.696, 0.401, 9.978], [3.41, 5.497, 6.351], [9.538, 2.995, 9.285], [9.07, 4.904, 1.227], [2.042, 5.081, 1.928], [1.317, 2.392, 9.499], [2.33, 0.227, 0.886], [1.682, 8.796, 2.777], [1.736, 10.565, 8.925], [8.439, 8.989, 0.027], [0.416, 5.166, 10.018], [6.867, 2.629, 4.259], [6.035, 4.478, 6.092], [5.131, 7.794, 6.192], [6.052, 6.356, 4.145], [8.647, 2.013, 1.772], [2.126, 8.262, 6.79], [2.537, 6.247, 8.905], [8.576, 6.675, 9.874], [6.462, 8.959, 4.484], [5.108, 0.908, 5.301], [3.673, 9.257, 4.672], [8.395, 5.723, 5.819]], "Sn": [[3.275, 1.88, 5.318], [9.14, 7.32, 1.073], [4.614, 4.085, 7.546], [9.077, 8.387, 8.78], [7.158, 7.43, 5.658], [1.93, 8.141, 4.763], [6.347, 1.232, 9.074], [5.806, 4.388, 4.091], [10.275, 1.056, 8.961], [7.025, 1.354, 5.892], [2.984, 1.606, 10.165], [8.157, 4.137, 10.292], [2.461, 3.281, 2.776], [3.664, 7.12, 7.559], [4.636, 9.864, 6.416], [8.669, 0.106, 0.963], [4.977, 4.102, 0.464], [2.548, 7.05, 1.799]]}}, "structure_relaxed_by_dft": {"cubic_cell_side_angstrom": 10.641, "positions_angstrom": {"Ga": [[9.622, 9.835, 4.324], [1.752, 10.632, 2.655], [1.243, 10.139, 7.049], [1.838, 4.712, 5.852], [6.733, 6.533, 9.061], [10.022, 2.242, 2.988], [4.432, 9.097, 10.07], [0.281, 4.832, 1.27], [7.752, 4.28, 6.799], [5.841, 6.977, 1.16], [0.874, 6.732, 9.107], [4.798, 7.884, 3.999], [6.927, 9.134, 2.702], [10.229, 2.674, 5.954], [0.51, 3.865, 8.776], [6.893, 2.035, 2.468], [1.364, 9.605, 10.466], [9.988, 6.67, 5.952]], "O": [[4.004, 3.554, 4.101], [8.446, 2.587, 6.728], [6.572, 2.752, 10.463], [8.172, 0.711, 9.612], [5.934, 2.467, 7.559], [8.891, 9.361, 2.55], [0.219, 8.175, 10.064], [0.039, 0.515, 3.157], [2.791, 1.288, 3.438], [7.555, 4.816, 8.505], [0.642, 3.016, 1.857], [3.21, 6.847, 3.713], [2.858, 8.35, 0.22], [10.008, 9.922, 7.94], [6.43, 10.579, 7.356], [10.495, 0.238, 0.143], [0.347, 1.388, 7.031], [6.034, 3.706, 2.16], [1.616, 3.22, 4.73], [5.147, 8.441, 2.202], [7.439, 7.304, 2.08], [6.487, 5.397, 0.093], [0.274, 6.743, 1.73], [2.9, 0.309, 6.54], [3.07, 3.043, 6.896], [4.288, 5.925, 1.246], [5.113, 5.872, 8.358], [4.082, 3.335, 9.405], [3.562, 2.751, 1.143], [0.346, 4.238, 6.971], [0.62, 9.608, 5.261], [9.04, 8.111, 5.169], [7.443, 7.749, 7.698], [10.282, 7.044, 7.736], [4.187, 8.968, 8.25], [5.842, 7.925, 10.186], [9.637, 3.291, 4.376], [6.751, 0.243, 1.861], [0.915, 6.292, 5.092], [8.447, 0.471, 4.861], [4.699, 0.404, 9.962], [3.416, 5.508, 6.342], [9.522, 3.008, 9.279], [9.044, 4.887, 1.251], [2.032, 5.068, 1.967], [1.305, 2.396, 9.494], [2.344, 0.226, 0.895], [1.672, 8.772, 2.782], [1.792, 10.563, 8.933], [8.423, 8.993, 0.012], [0.419, 5.169, 10.032], [6.852, 2.628, 4.241], [6.027, 4.474, 6.082], [5.136, 7.775, 6.186], [6.059, 6.35, 4.129], [8.631, 2.024, 1.743], [2.123, 8.25, 6.805], [2.545, 6.207, 8.897], [8.575, 6.669, 9.878], [6.463, 8.964, 4.49], [5.106, 0.906, 5.287], [3.663, 9.248, 4.682], [8.386, 5.716, 5.819]], "Sn": [[3.269, 1.864, 5.318], [9.136, 7.335, 1.078], [4.61, 4.089, 7.534], [9.076, 8.38, 8.768], [7.159, 7.421, 5.653], [1.932, 8.125, 4.773], [6.345, 1.234, 9.054], [5.792, 4.382, 4.083], [10.251, 1.082, 8.944], [7.022, 1.353, 5.868], [2.973, 1.591, 10.139], [8.138, 4.123, 10.302], [2.447, 3.26, 2.778], [3.671, 7.114, 7.566], [4.647, 9.85, 6.413], [8.671, 0.112, 0.954], [4.942, 4.104, 0.452], [2.533, 7.037, 1.801]]}}, "run_times": ["melt and quench on the learned potential PET-MAD-S 1.6 (with VASP's single points, to correct its pressure), 6 runs (99 to 102 atoms): 2,375 to 3,658 s each on 16 vCPUs (AMD EPYC, Intel Xeon).", "r²SCAN+rVV10 relaxation in VASP, 6 runs (99 to 102 atoms): 652 to 1,114 s each on 16 vCPUs (AMD EPYC, Intel Xeon).", "r²SCAN response to a field in VASP, 4 runs (99 to 102 atoms): 1,587 to 3,248 s each on 16 vCPUs (AMD EPYC, Intel Xeon).", "r²SCAN+rVV10 force constants in VASP, 4 runs (99 to 102 atoms): 1,185 to 1,811 s each on 16 vCPUs (AMD EPYC, Intel Xeon).", "r²SCAN+rVV10 elastic constants in VASP, 6 runs (99 to 102 atoms): 2,476 to 2,986 s each on 16 vCPUs (AMD EPYC).", "HSE06 levels in VASP, 4 runs (99 to 102 atoms): 239 to 564 s each on 16 vCPUs (AMD EPYC, Intel Xeon).", "r²SCAN optical spectrum in VASP, 4 runs (99 to 102 atoms): 1,367 to 1,702 s each on 16 vCPUs (AMD EPYC, Intel Xeon)."]}